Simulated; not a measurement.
{"material": "AlN with Sc on 25% of the cation sites, as a (0001) film at +2% biaxial strain", "wanted": "its permittivity, stiffness and piezoelectric constants", "series": ["AlN with n Sc on cation sites, in a cell of 48 formula units, as a film at +2% strain: the number n changes", "AlN with 12 Sc on cation sites, in a cell of 48 formula units, as a film: the strain changes"], "method": "Plane-wave PAW DFT in our DFT code, at 0 K, in a neutral periodic cell of 48 formula units, Al36Sc12N48, with a smooth cutoff centred at 570 eV (510 in HSE06). Structures were searched with the learned potential PET-MAD, and relaxed on the forces of r²SCAN+rVV10. The cations are in one fixed quasi-random arrangement. The film is a bulk cell with no surfaces, whose plane is held at this strain from the same composition's stress-free wurtzite phase (positive is tensile). Its height is free. Values in r²SCAN, PBEsol and LDA are each relaxed again in that functional, on its own lattice. Gaps are between the last filled and the first empty level on four k-points that include Γ, after a search for lower electronic states, and HSE06's are on the r²SCAN+rVV10 structures. Optical permittivities and Born charges are by perturbation theory, on k-points that our DFT code refines. The ions' harmonic response, the stiffness and the Berry phases are by finite differences on the k-point (¼, ¼, ¼).", "definitions": "Permittivities are relative and at fixed strain, stiffnesses are at fixed field, and piezoelectric constants are the proper ones. All are those of one domain, with no part from moving walls, hopping defects or a change of phase. Axis 3 is c, from a cation to the anion that it bonds along c, and the tensors are averaged about it. d33f = e33/C33 and e31f = e31 − e33·C13/C33 are a clamped film's, kt² = e33²/(e33² + ε₀·ε33·C33), and the sound speed is the longitudinal one at open circuit. Stiffnesses are the slopes of the stress in the strained state, and C13 is that of σ3. The effective polar frequency is that at which one vibration with all the Born charges' strength would give the ions' part of the permittivity. The shifts are means along axis 3, for a field or a strain along it, and linearity is tested only there. Coordinations are Hoppe's effective ones.", "known_errors": ["Mean errors of r²SCAN+rVV10 against measurements at room temperature, with marks that were set beforehand: undoped wurtzites' stiffness, 5% on 15 values (mark 10%); undoped wurtzites' piezoelectric constants, 17% on 6 values (mark 20%); undoped wurtzites' static permittivity, 8% on 5 values (mark 15%); AlScN's stiffness, 5% on 14 values (mark 10%) and 8% on 6 changes with doping (mark 50%); AlScN's piezoelectric constants e, 10% on 11 values (mark 20%) and 22% on 2 changes with doping (mark 50%); AlScN's piezoelectric constants d, 13% on 7 values (mark 30%); d33 in wurtzite alloys other than AlScN, 57% on 4 values (mark 30%), which misses; their gain in d33, 37% on 6 changes with doping (mark 50%); AlN alloys' coupling, 36% on 7 values (mark 30%) and 65% on 2 changes with doping (mark 50%), which misses; AlN alloys' sound speed, 6% on 5 values (mark 7%) and 20% on 3 changes with doping (mark 50%); AlN alloys' static permittivity, 19% on 8 values (mark 20%); wurtzites' optical permittivity, 12% on 11 values (mark 10%) and 37% on 5 changes with doping (mark 50%), which misses.", "For AlN and its alloys alone, the sizes were off by these amounts: static permittivity −35 to +15% (9 values); constants e −13 to +24% (14 values); constants d −22 to +28% (9 values); coupling −4 to +94% (7 values); stiffness −16 to +14% (19 values); optical permittivity −6 to −3% (3 values).", "Most alloys' measured values are films' or resonators', and laboratories differ by up to about half, so that error may not all be the method's. Strained films, GaN's piezoelectric constants and hosts other than AlN, GaN and ZnO weren't checked against measurements.", "Against denser k-meshes, in three alloys, the semilocal permittivities, stiffnesses and e33 moved by 0.2% at most, and the shears' e by under 2%.", "In 8 polar cells VASP, along our DFT code's patterns of shifts, differed on average by 12.6% in the ions' part of ε33, 1.2% in e33 and 0.3% in C33.", "In 12 nitride alloys, the standard deviation between two or three quasi-random arrangements was 0 to 8% in e33, 1 to 12% in d33f and 0 to 5% in ε33."], "phases": {"wurtzite": {"static_permittivity_33": {"r²SCAN+rVV10": 13.39, "r²SCAN": 13.36, "PBEsol": 14.54, "LDA": 14.35}, "static_permittivity_11": {"r²SCAN+rVV10": 9.35, "r²SCAN": 9.4, "PBEsol": 9.89, "LDA": 9.68}, "optical_permittivity_33": {"r²SCAN+rVV10": 5.07, "r²SCAN": 5.05, "PBEsol": 5.57, "LDA": 5.5}, "optical_permittivity_11": {"r²SCAN+rVV10": 4.83, "r²SCAN": 4.81, "PBEsol": 5.25, "LDA": 5.19}, "e33_C_per_m2": {"r²SCAN+rVV10": 2.88, "r²SCAN": 2.79, "PBEsol": 3.1, "LDA": 3.25}, "e31_C_per_m2": {"r²SCAN+rVV10": -0.66, "r²SCAN": -0.62, "PBEsol": -0.71, "LDA": -0.76}, "e15_C_per_m2": {"r²SCAN+rVV10": -0.14, "r²SCAN": -0.12, "PBEsol": -0.15, "LDA": -0.16}, "d33f_pm_per_V": {"r²SCAN+rVV10": 14.42, "r²SCAN": 13.79, "PBEsol": 17.95, "LDA": 18.39}, "e31f_C_per_m2": {"r²SCAN+rVV10": -2.48, "r²SCAN": -2.32, "PBEsol": -2.97, "LDA": -3.22}, "thickness_coupling_kt2_percent": {"r²SCAN+rVV10": 25.9, "r²SCAN": 24.5, "PBEsol": 30.2, "LDA": 32.0}, "C33_GPa": {"r²SCAN+rVV10": 200, "r²SCAN": 202, "PBEsol": 173, "LDA": 177}, "C11_GPa": {"r²SCAN+rVV10": 311, "r²SCAN": 309, "PBEsol": 294, "LDA": 309}, "C12_GPa": {"r²SCAN+rVV10": 133, "r²SCAN": 128, "PBEsol": 132, "LDA": 142}, "C13_GPa": {"r²SCAN+rVV10": 126, "r²SCAN": 123, "PBEsol": 126, "LDA": 134}, "C44_GPa": {"r²SCAN+rVV10": 120, "r²SCAN": 119, "PBEsol": 112, "LDA": 118}, "sound_speed_along_c_km_per_s": {"r²SCAN+rVV10": 9.02, "r²SCAN": 9.02, "PBEsol": 8.64, "LDA": 8.74}, "gap_eV": {"r²SCAN+rVV10": 3.48, "r²SCAN": 3.53, "PBEsol": 2.97, "LDA": 2.91, "HSE06": 4.36}, "lattice_constants_A": {"r²SCAN+rVV10": [3.285, 4.885], "r²SCAN": [3.288, 4.902], "PBEsol": [3.291, 4.864], "LDA": [3.267, 4.812]}, "what_explains_them_in_r²SCAN+rVV10": {"c_over_a": 1.487, "mean_u": 0.4015, "least_and_most_buckling_of_a_column_A": [0.24, 0.56], "volume_per_cation_site_A3": 22.82, "density_g_per_cm3": 3.309, "by_element": {"Al": {"coordination": 4.0, "bond_A": 1.916, "bader_charge_e": 2.49, "born_charge_11_33_e": [2.62, 2.78], "shift_against_N_pm_per_MV_per_cm": 0.29, "shift_against_N_pm_per_percent_of_strain": 1.28}, "Sc": {"coordination": 4.0, "bond_A": 2.095, "bader_charge_e": 1.9, "born_charge_11_33_e": [2.96, 3.33], "shift_against_N_pm_per_MV_per_cm": 0.52, "shift_against_N_pm_per_percent_of_strain": 2.38}, "N": {"coordination": 3.8, "bond_A": 1.946, "bader_charge_e": -2.34, "born_charge_11_33_e": [-2.7, -2.91]}}, "mean_stress_in_the_plane_GPa": 6.3, "effective_polar_frequency_11_33_per_cm": [604, 479], "ions'_part_of_the_permittivity_33": {"linear": 8.32, "between fields of ±1 MV/cm": 8.3}, "with_the_ions_clamped": {"e33_C_per_m2": -0.36, "C33_GPa": 360}, "ions'_part_of_e33_C_per_m2": {"linear": 3.23, "between strains of ±0.5%": 3.24}}}}, "changes": {"from": "AlN with Sc on 25% of the cation sites, as a (0001) film at 0% biaxial strain", "the wurtzite phase's static permittivity along c": {"r²SCAN+rVV10": 1.42, "r²SCAN": 1.38, "PBEsol": 1.74, "LDA": 1.77, "methods_agree_on_the_sign": "yes"}, "the wurtzite phase's e33, in C/m²": {"r²SCAN+rVV10": 0.63, "r²SCAN": 0.62, "PBEsol": 0.73, "LDA": 0.75, "methods_agree_on_the_sign": "yes"}, "the wurtzite phase's d33 with its plane clamped, in pm/V": {"r²SCAN+rVV10": 5.36, "r²SCAN": 5.12, "PBEsol": 7.39, "LDA": 7.53, "methods_agree_on_the_sign": "yes"}, "the wurtzite phase's thickness coupling kt², in %": {"r²SCAN+rVV10": 9.8, "r²SCAN": 9.4, "PBEsol": 12.1, "LDA": 12.4, "methods_agree_on_the_sign": "yes"}, "the wurtzite phase's C33, in GPa": {"r²SCAN+rVV10": -48, "r²SCAN": -49, "PBEsol": -51, "LDA": -53, "methods_agree_on_the_sign": "yes"}}, "r²SCAN+rVV10_structure_of_the_wurtzite_phase": {"cell_A": [[9.854, 0.0, 0.0], [0.0, 11.378, 0.0], [0.0, 0.0, 9.771]], "fractional_positions": {"Al": "0.9982 0.0044 0.0024; 0.1604 0.2517 0.0027; 0.9984 0.1631 0.2530; 0.1606 0.4124 0.2495; 0.9932 0.0017 0.5036; 0.1520 0.2539 0.5024; 0.9941 0.1692 0.7532; 0.1569 0.4163 0.7540; 0.0004 0.5003 0.0007; 0.0024 0.6706 0.2553; 0.1554 0.9187 0.2571; 0.9943 0.4984 0.5044; 0.1554 0.7532 0.5079; 0.9898 0.6638 0.7492; 0.1578 0.9205 0.7489; 0.3296 0.1732 0.2626; 0.5042 0.4085 0.2599; 0.5102 0.2474 0.5014; 0.3336 0.4953 0.0082; 0.5027 0.7484 0.9990; 0.5082 0.9208 0.2580; 0.5115 0.7511 0.5055; 0.5046 0.9124 0.7472; 0.8368 0.2475 0.0022; 0.6701 0.1604 0.2575; 0.6749 0.9976 0.5068; 0.8344 0.2501 0.5038; 0.6767 0.1653 0.7489; 0.8380 0.4167 0.7560; 0.6654 0.5011 0.9985; 0.8389 0.7493 0.0026; 0.8377 0.9188 0.2546; 0.6784 0.5022 0.5059; 0.8341 0.7507 0.5026; 0.6777 0.6706 0.7561; 0.8408 0.9145 0.7504", "Sc": "0.1559 0.7512 0.9871; 0.3304 0.0010 0.0017; 0.5023 0.2535 0.9972; 0.3323 0.9940 0.4836; 0.3267 0.1666 0.7322; 0.5050 0.4192 0.7350; 0.3309 0.6728 0.2412; 0.3265 0.4959 0.4825; 0.3332 0.6677 0.7386; 0.6734 0.9954 0.9894; 0.8358 0.4133 0.2399; 0.6695 0.6694 0.2396", "N": "0.9989 0.0029 0.1978; 0.1619 0.2478 0.1995; 0.9956 0.1643 0.4472; 0.1439 0.4106 0.4413; 0.9969 0.0059 0.6969; 0.1446 0.2579 0.6949; 0.9983 0.1685 0.9483; 0.1647 0.4171 0.9513; 0.0133 0.5104 0.1933; 0.1542 0.7608 0.2007; 0.9976 0.6640 0.4515; 0.1452 0.9117 0.4501; 0.9975 0.5004 0.6998; 0.1472 0.7560 0.7069; 0.9830 0.6557 0.9409; 0.1536 0.9276 0.9417; 0.3314 0.0033 0.2286; 0.5016 0.2440 0.2153; 0.3292 0.1832 0.4619; 0.5191 0.4122 0.4591; 0.3325 0.9833 0.7006; 0.5160 0.2406 0.6968; 0.3205 0.1753 0.9467; 0.4995 0.4294 0.9479; 0.3343 0.4831 0.2129; 0.5004 0.7671 0.1921; 0.3322 0.6839 0.4658; 0.5203 0.9111 0.4513; 0.3160 0.4917 0.6929; 0.5196 0.7511 0.6987; 0.3411 0.6588 0.9644; 0.4986 0.9047 0.9395; 0.6704 0.9992 0.2048; 0.8332 0.2345 0.1963; 0.6725 0.1619 0.4528; 0.8340 0.4148 0.4537; 0.6735 0.9981 0.7053; 0.8344 0.2526 0.6984; 0.6807 0.1715 0.9410; 0.8348 0.4144 0.9569; 0.6535 0.4920 0.1918; 0.8488 0.7585 0.1966; 0.6715 0.6649 0.4528; 0.8348 0.9156 0.4503; 0.6870 0.5100 0.7015; 0.8350 0.7529 0.6965; 0.6714 0.6682 0.9567; 0.8512 0.9079 0.9436"}}, "run_times": ["one phase's search with PET-MAD, and its r²SCAN+rVV10 relaxations in our DFT code (96 atoms): 156 s on 4 vCPUs (AMD EPYC).", "one phase's search with PET-MAD, and its r²SCAN+rVV10 relaxations in our DFT code (96 atoms): 131 s on 8 vCPUs (AMD EPYC).", "one phase's r²SCAN+rVV10 relaxations in our DFT code as a clamped film, with starts and steps from PET-MAD (96 atoms): 161 s on 4 vCPUs (AMD EPYC).", "r²SCAN+rVV10 relaxations and responses to fields and strains, for 1 phase, in our DFT code (96 atoms): 888 s on 8 vCPUs (AMD EPYC).", "the phases relaxed again in r²SCAN, in our DFT code, with steps from PET-MAD (96 atoms): 68 s on 4 vCPUs (AMD EPYC).", "r²SCAN relaxations and responses to fields and strains, for 1 phase, in our DFT code (96 atoms): 664 s on 8 vCPUs (AMD EPYC).", "the phases relaxed again in PBEsol, in our DFT code, with steps from PET-MAD (96 atoms): 72 s on 4 vCPUs (AMD EPYC).", "PBEsol relaxations and responses to fields and strains, for 1 phase, in our DFT code (96 atoms): 519 s on 8 vCPUs (AMD EPYC).", "the phases relaxed again in LDA, in our DFT code, with steps from PET-MAD (96 atoms): 63 s on 4 vCPUs (AMD EPYC).", "LDA relaxations and responses to fields and strains, for 1 phase, in our DFT code (96 atoms): 515 s on 8 vCPUs (AMD EPYC).", "HSE06 single points in our DFT code, with a search for lower electronic states (96 atoms): 13 s on one H200."]}